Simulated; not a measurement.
{"formula": "BaCeTcN4", "space_group": "P2_1/m", "property": "refractive index and optical absorption", "method": {"name": "r²SCAN by independent particles, moved to HSE06's gap, without excitons, local fields, phonons or spin–orbit coupling", "program": "dft", "known_error": "We have no test on magnets, and in our tests on 54 other crystals with direct gaps over 1.2 eV, it missed the refractive index measured below the gap by 3% on average."}, "notes": ["Spin–orbit coupling, which is left out, splits a partly filled f shell, and may change the gap and this spectrum markedly.", "The onsets share the error of HSE06's gap. We have no test on such magnets, and in our tests on 44 magnetic insulators of 3d metals HSE06 missed the measured gap by 0.7 eV on average.", "The remaining notes are on the crystal's structure and ground state.", "r²SCAN leaves the 4f electron of trivalent Ce at the Fermi level, which can make an insulator a metal. A partly filled 4f shell has several states in r²SCAN, and a calculation can end in one that is up to 0.1 eV per atom above the lowest.", "Beside the open 4f shell of trivalent Ce, Eu or Yb, the gap in r²SCAN usually opens at the 4f levels, and was 4 to 8 times too narrow in our tests on five oxides.", "r²SCAN can choose the wrong magnetic order, or give one to a crystal that really has none."], "caution": "Some of these results are doubtful; see the notes after them.", "structure": {"cell": {"a": 6.129, "b": 5.853, "c": 7.412, "beta": 106.5}, "sites": [["Ba", "2e", 0.2189, 0.25, 0.4266], ["Ce", "2e", 0.2841, 0.25, 0.9441], ["Tc", "2e", 0.7464, 0.25, 0.8286], ["N", "2e", 0.9264, 0.25, 0.6727], ["N", "2e", 0.9303, 0.25, 0.0609], ["N", "4f", 0.4453, 0.5073, 0.2046]], "relaxed_in": "r²SCAN", "starting_structure": "a calculated one from the Alexandria database"}, "values": {"refractive_index_at_long_wavelengths": 2.47, "electronic_permittivity": 6.12, "refractive_index_at_589_nm": 2.74, "refractive_index_at_589_nm_by_polarisation": {"at 37° from c": 2.48, "along b": 2.67, "at 21° from a": 3.06}, "birefringence_at_long_wavelengths": 0.163, "birefringence_at_589_nm": 0.585, "abbe_number": null, "onset_of_direct_absorption_at_1_per_μm_eV": 1.94, "onset_above_band_gap_eV": 0.11, "onset_of_direct_absorption_at_10_per_μm_eV": 2.09, "direct_absorption_at_589_nm_per_μm": 10, "efficiency_of_an_ideal_solar_cell_0.5_μm_thick_by_direct_absorption_percent": 22.2}, "ground_state": {"method": "r²SCAN", "program": "dft", "energy_above_hull_meV_per_atom": 0, "magnetic_order": "antiferromagnetic"}, "notes_on_the_results": {"notes": ["Every transition is moved up by 1.64 eV, which makes the least direct gap 1.94 eV, as in HSE06. The band gap in HSE06 is 1.82 eV, and without phonons nothing is absorbed between the two.", "The transition across r²SCAN's least direct gap, at Γ, is forbidden or nearly so: its Kane energy 2|p|²/m is under 0.01 eV. No transition at that point up to 3.0 eV higher has a mean Kane energy of 1 eV.", "The polarisations' onsets lie close together: their spread, from where one reaches 1 per μm to where all do, is 0.03 eV.", "Up to 9 eV, the mean ε₂, smoothed by 0.1 eV, has peaks of 2.6 at 2.2 eV, 6.8 at 5.4 eV and 7.3 at 8.3 eV.", "Light of 589 nm lies above the direct gap, so the index there is the real part of a complex one, which we haven't tested and which can change fast with the wavelength. The mean index doesn't rise from 656 nm to 486, where it is 2.89 and 2.36, so it has no Abbe number.", "Sunlight (AM1.5G) offers 19.0 mA/cm² above the band gap of 1.82 eV, of which a film 500 nm thick on a mirror, with no reflection at its front, absorbs 15.8 by direct transitions. With only the radiative loss of a perfect absorber with that gap, a film's efficiency would be 22.2%. That is as uncertain as the absorption near the edge.", "The shift exceeds the gap that it corrects, so the strength of the absorption near the edge is uncertain. Where that absorption is strong, the index is uncertain too, even at long wavelengths. In a magnet one shift for all transitions is crude, and those within an ion's own shell, which colour many such crystals, are missing. r²SCAN misplaces the f levels of Ce, so the transitions from or to them are unreliable."]}, "run_times": {"this_property": ["HSE06 single point with band energies (14 atoms, 30 k-points, bands at 7 k-points, spin-polarised): 11 min on 16 vCPUs (Intel Xeon).", "r²SCAN single point with independent-particle optics, 2 runs (14 atoms, 160 k-points, spin-polarised): 2.5 min (1 k-point for the optics, 62 empty bands) and 17 min (95 empty bands, k·p interpolation between the k-points) on 16 vCPUs (Intel Xeon).", "Together these used 8.0 vCPU-hours."]}}